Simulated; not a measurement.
{"formula": "BaZnTi2O6", "space_group": "C2/c", "property": "lattice thermal conductivity", "of": {"temperature_K": 300}, "method": {"name": "harmonic phonons by finite displacements in r²SCAN", "program": "Our DFT code for the forces and phonopy 4.13 for the interpolation, with our own scripts for the force constants and sums", "known_error": "In our tests of r²SCAN, 11 of 136 crystals with a measured structure had an imaginary mode, and in 7 crystals whose lowest mode was at 20i to 73i cm⁻¹, VASP's lay within 9 cm⁻¹ of it."}, "notes": ["Wavevectors q are in the reciprocal axes of the conventional cell.", "The remaining notes are on the crystal's structure and ground state.", "In a wide-gap oxide of Ti, V, Nb, Ta, Mo or W, the gap in r²SCAN is typically 0 to 15% below the measured edge of absorption, by our tests."], "values": {"conductivity_W_per_m_K": null}, "structure": {"cell": {"a": 9.165, "b": 11.567, "c": 6.374, "beta": 114.13}, "sites": [["Ba", "4e", 0, 0.1096, 0.25], ["Zn", "4e", 0, 0.7934, 0.25], ["Ti", "8f", 0.1414, 0.4229, 0.1614], ["O", "8f", 0.0849, 0.2821, 0.0435], ["O", "8f", 0.12, 0.4609, 0.4462], ["O", "8f", 0.1427, 0.0881, 0.7056]], "relaxed_in": "r²SCAN", "starting_structure": "a calculated one from the Alexandria database"}, "ground_state": {"method": "r²SCAN", "program": "our DFT code", "energy_above_hull_meV_per_atom": 78, "magnetic_order": "none"}, "notes_on_the_results": {"notes": ["No conductivity was calculated, since the Boltzmann equation needs every phonon to be real.", "There are imaginary modes at 1 of the 7 wavevectors that were calculated. The lowest calculated mode is 11i cm⁻¹ at q = (0, 1/2, 0). It has 82% of its kinetic energy on Ba and 13% on O. Ba moves furthest. So the crystal would probably distort at 0 K, unless zero-point motion prevents it. Heat can make such a structure stable, which harmonic phonons can't show. The interpolation between the waves goes down to 24i cm⁻¹, which may be its own error."]}, "run_times": {"this_property": ["Our DFT code, r²SCAN single point, 34 runs (20 atoms): from 19 s (40 k-points) to 82 s (48 k-points) on 4 vCPUs (AMD EPYC), summing to 23 min.", "Our DFT code, r²SCAN single point, 124 runs: from 19 s (40 atoms, 24 k-points) to 58 s (80 atoms, 10 k-points) on 16 vCPUs (AMD EPYC), summing to 65 min.", "Our DFT code, r²SCAN DFPT permittivity and Born charges with their ground state (20 atoms, 36 k-points, further k-points of its own for the field's response): 16 s on 16 vCPUs (AMD EPYC).", "phonopy, phonon spectrum and thermal properties from given force constants (20 atoms): 7 s on 4 vCPUs (AMD EPYC).", "phonopy, phonon density of states from given force constants (20 atoms): 4 s on 4 vCPUs (AMD EPYC).", "Together these used 19 vCPU-hours."]}}